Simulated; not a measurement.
{"formula": "HgGeTe", "space_group": "P3m1", "property": "surface energy and work function", "of": {"face": "(0 0 0 1)", "terminations": ["half a plane of Hg, with Ge at 1.75 Å beneath it as cut", "half a plane of Hg, with Te at 2.26 Å beneath it as cut"]}, "method": {"name": "r²SCAN+rVV10 on a slab", "program": "dft", "known_error": "In our r²SCAN tests, work functions were 0.2 eV too low on average and up to 0.7 (37 faces of 16 crystals), and five elements' mean surface energies within 21% of measurement; compounds' are untested."}, "notes": ["The surface stress is rough: in our test on one face of a metal, it went from 0.8 to 1.9 N/m with the mesh and the thickness.", "The cut leaves half of one plane on each side, and a face that ends in a whole plane can have very different values.", "The cut breaks 10.2 Hg–Ge (2.95 Å) and 10.2 Hg–Te (3.28 Å) bonds per nm², for the two new faces together.", "The slab's two sides differ, so its energy and stress are their means, and any pair of numbers is in the order of the terminations.", "The slab is bare and stoichiometric. A learned potential (PET-OMat) chose its cut and starting positions, from which r²SCAN+rVV10 relaxed it, with its middle held. A reconstruction may have been missed, and no other thickness was tried.", "The values leave out spin–orbit coupling."], "structure": {"cell": {"a": 4.114, "c": 5.531}, "sites": [["Hg", "1a", 0, 0, 0], ["Ge", "1b", "1/3", "2/3", 0.316], ["Te", "1c", "2/3", "1/3", 0.5908]], "relaxed_in": "r²SCAN+rVV10", "starting_structure": "a calculated one from the Alexandria database", "slab": {"atoms": 18, "thickness_A": 16.6, "surface_cell": {"a": 4.11, "b": 7.13, "gamma": 90.0}}}, "values": {"mean_surface_energy_J_per_m2": 0.47, "work_function_eV": [3.53, 4.84], "mean_tensile_surface_stress_averaged_over_directions_N_per_m": 0.7, "outer_atoms_move_out_from_slab_middle_A": [{"Hg": 0.2}, {"Hg": 0.56}]}, "ground_state": {"method": "r²SCAN+rVV10", "program": "dft", "energy_above_hull_meV_per_atom": 131, "magnetic_order": "none"}, "notes_on_the_results": {"notes": ["Another cut of this face gives 0.36 J/m², as the mean of its two sides."]}, "run_times": {"this_property": ["The learned potential PET-OMat, first guess at the structure, which DFT may not use (3 atoms): 7 s on 4 vCPUs (Intel Xeon).", "The learned potential PET-OMat, screening and relaxations of candidate slabs, 3 runs (at most 112 atoms): from 31 s (1 face) to 2.2 min (13 faces) on 16 vCPUs, summing to 3.2 min.", "r²SCAN+rVV10 relaxation in a fixed cell (9 atoms, 81 k-points, cell with vacuum, 6 steps): 20 s on 4 vCPUs (AMD EPYC).", "r²SCAN+rVV10 relaxation in a fixed cell (18 atoms, 54 k-points, cell with vacuum, 7 steps): 57 s on 16 vCPUs (AMD EPYC).", "r²SCAN+rVV10 single point, 4 runs: from 18 s (3 atoms, 2,352 k-points) to 2.2 min (18 atoms, 112 k-points, cell with vacuum) on 4 vCPUs, summing to 4.3 min.", "r²SCAN+rVV10 single point (6 atoms, 1,344 k-points): 20 s on 16 vCPUs (AMD EPYC).", "r²SCAN+rVV10 relaxation in a fixed cell, 2 runs (cell with vacuum, 7 steps): 35 s (12 atoms, 63 k-points) and 2.1 min (24 atoms, 35 k-points) on 16 vCPUs (Intel Xeon).", "r²SCAN+rVV10 relaxation in a fixed cell (15 atoms, 81 k-points, cell with vacuum, 8 steps): 5 s on one H100 GPU.", "r²SCAN+rVV10 single point, 3 runs: from 18 s (6 atoms, 1,330 k-points) to 61 s (24 atoms, 70 k-points, cell with vacuum) on 16 vCPUs, summing to 1.7 min.", "r²SCAN+rVV10 single point, 2 runs: 2.8 min (3 atoms, 2,660 k-points) and 3.3 min (15 atoms, 112 k-points, cell with vacuum) on 4 vCPUs (Intel Xeon).", "Together these used 3.1 vCPU-hours and 5 s of an H100.", "These runs were for 5 cuts of its faces together."]}}